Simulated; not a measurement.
{"formula": "CuNi3Se4", "space_group": "P-4m2", "property": "electric field gradients and quadrupole couplings", "method": {"name": "r²SCAN", "program": "our DFT code", "known_error": "In our tests on 74 crystals, none a known magnet or with a U, 83 quadrupole couplings lay typically 10% from the measured ones, but small ones can be far off, and in four salts with nearly degenerate d orbitals Fe's Mössbauer splittings were mostly 1.6 to 3 times too large."}, "notes": ["The gradients are for atoms at rest. Vzz is the tensor's principal value of largest size. A coupling is the size of eQVzz/h, for the isotope's tabulated quadrupole moment Q (Stone, IAEA, INDC(NDS)-0833, 2021). A site's number counts its element's sites in the structure's order.", "The gradients are those of the magnetic state, whose order, uneven filling of the orbitals or slight distortion can give a site a gradient or an asymmetry that the structure's symmetry forbids. Where it makes a site's atoms differ, the largest is given. An NQR line leaves out the hyperfine field of that order, which would split it.", "The remaining notes are on the crystal's structure and ground state.", "Without a U, r²SCAN can turn an insulating sulfide or selenide with moments into a metal, as r²SCAN did GaV₄S₈ in our tests, though most such metals had no gap in HSE06 either."], "caution": "Some of these results are doubtful; see the notes after them.", "structure": {"cell": {"a": 3.775, "c": 10.706}, "sites": [["Cu", "1a", 0, 0, 0], ["Ni", "1d", 0, 0, 0.5], ["Ni", "2f", 0.5, 0.5, 0.2554], ["Se", "2g", 0, 0.5, 0.1331], ["Se", "2g", 0, 0.5, 0.6214]], "relaxed_in": "r²SCAN", "starting_structure": "a calculated one from the Alexandria database"}, "values": {"sites": {"Cu": {"Vzz_1e21_V_per_m2": -0.78, "asymmetry": 0.0, "Vzz_axis": "along c", "isotope": "63Cu", "quadrupole_coupling_size_MHz": 4.17, "highest_NQR_line_MHz": 2.08}, "Ni1": {"Vzz_1e21_V_per_m2": -0.03}, "Ni2": {"Vzz_1e21_V_per_m2": null}, "Se1": {"Vzz_1e21_V_per_m2": 3.83, "asymmetry": 0.42}, "Se2": {"Vzz_1e21_V_per_m2": 1.11, "asymmetry": 0.53}}}, "ground_state": {"method": "r²SCAN", "program": "our DFT code", "energy_above_hull_meV_per_atom": 93, "magnetic_order": "antiferromagnetic"}, "notes_on_the_results": {"notes": ["In 10²¹ V/m², Vzz comes out as +0.15 (asymmetry 0.31) at Ni2. That isn't given as a value, since it changes much with the k-points.", "At Cu, a coarser mesh of k-points changes the gradient by 7%.", "By Löwdin's projections, Cu's d orbitals hold 9.67 electrons, and dxy + dx²−y² − (dxz + dyz)/2 − dz² is +0.01, with z along the axis of Vzz. These counts move charge from anions to cations, so they compare only between sites with like neighbours, and to about 0.03 electron. A positive imbalance makes Vzz more positive, but uneven p orbitals, which aren't counted, often outweigh it.", "The gradient at Ni1 is less sure than the known error says. In our repeats of gradients over 0.3 × 10²¹ V/m² that passed our other checks, our DFT code's and VASP's sizes differed by over a quarter at 17 of 48 sites of Ni and 12 of 44 of Ir, against 4% of all others.", "At Ni1, Se1 and Se2, a coarser mesh of k-points may change the gradient by up to a quarter, or by 0.04 × 10²¹ V/m² where it is small.", "At Ni1 the asymmetry comes out as 0.00, and 61Ni's coupling and highest NQR line as 0.136 and 0.068 MHz. Only Vzz is given as a value, and it shows only that the gradient is near zero, since in a metal so small a one may be mostly the k-mesh's noise.", "The remaining notes are on the crystal's structure and ground state.", "Only some starts reach its moments, and DFT often gives such a metal moments that the real one lacks, so this one's may not be real."]}, "run_times": {"this_property": ["Our DFT code, r²SCAN single point with electric field gradients, 2 runs (16 atoms, spin-polarised): 73 s (392 k-points) and 95 s (576 k-points) on 16 vCPUs (AMD EPYC).", "Our DFT code, r²SCAN single point (16 atoms, 400 k-points, spin-polarised): 87 s on 16 vCPUs (AMD EPYC).", "Together these used 68 vCPU-minutes."]}}